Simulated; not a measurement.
{"material": "amorphous Ta₈₄W₁₆ oxide", "nominal_atomic_percent": {"O": 72.07, "Ta": 23.46, "W": 4.47}, "how_its_cells_were_made": "The learned potential PET-MAD-S 1.6 cooled 6 melts of about 102 atoms (starting temperature 4000 to 4400 K) at 88 to 98 K/ps, with its pressure corrected to DFT's, to 45% of their starting temperature, and then to 300 K in a few ps. VASP, in r²SCAN+rVV10 without spin, then relaxed each glass's atoms and volume at 0 K. Springs kept the hot anions from pairing. So fast a quench leaves more disorder than a real glass has, and the composition may really crystallise or unmix.", "cell": "Number 2 of 6. One cell's values scatter about the glass's.", "atoms_in_the_cell": {"O": 75, "Ta": 24, "W": 5}, "structure": {"method": "A learned potential's quench, last relaxed in r²SCAN+rVV10 by our DFT code.", "cubic_cell_side_angstrom": 11.494, "positions_angstrom": {"O": [[6.38, 4.21, 5.24], [3.2, 2.14, 8.99], [10.05, 0.36, 6.25], [3.58, 5.73, 6.07], [3.19, 3.51, 0.85], [1.56, 3.23, 6.62], [9.71, 1.92, 2.6], [9.14, 3.3, 6.75], [10.84, 7.83, 4.77], [8.01, 1.18, 0.14], [10.89, 4.96, 10.74], [7.46, 3.72, 10.46], [4.6, 5.53, 8.47], [6.76, 3.01, 1.63], [8.14, 2.27, 4.42], [6.42, 3.6, 7.83], [3.65, 6.51, 0.31], [1.4, 0.32, 7.65], [2.02, 9.39, 0.92], [1.98, 9.83, 9.72], [11.2, 2.18, 8.11], [4.91, 8.83, 10.59], [1.69, 7.47, 6.83], [6.41, 10.35, 7.55], [9.22, 9.4, 2.15], [4.56, 4.42, 3.48], [9.66, 6.88, 1.11], [0.28, 3.22, 1.49], [2.24, 1.04, 5.31], [2.57, 8.24, 3.27], [0.85, 6.74, 0.82], [6.21, 6.79, 6.1], [8.65, 11.0, 4.01], [8.73, 10.23, 10.87], [10.08, 2.39, 10.48], [11.25, 11.32, 9.85], [1.12, 9.88, 5.23], [10.25, 7.32, 7.32], [11.13, 9.75, 7.54], [10.91, 4.61, 8.24], [6.36, 1.26, 9.5], [8.09, 5.5, 8.5], [4.56, 8.32, 7.71], [1.97, 5.07, 8.41], [4.36, 1.4, 6.79], [2.63, 5.85, 2.5], [8.5, 7.43, 3.7], [4.96, 7.07, 3.81], [10.91, 2.53, 4.96], [11.09, 9.31, 0.08], [5.01, 9.25, 5.26], [1.34, 3.11, 10.32], [1.72, 1.05, 2.48], [7.74, 9.12, 5.48], [10.75, 5.25, 5.67], [6.26, 6.42, 10.25], [11.05, 0.47, 0.67], [9.35, 4.21, 1.38], [11.27, 0.29, 3.62], [5.0, 3.61, 10.43], [7.63, 8.18, 8.04], [2.77, 7.47, 9.26], [3.46, 10.67, 3.55], [9.16, 0.49, 8.75], [6.44, 9.42, 3.06], [4.5, 8.45, 1.6], [6.96, 1.24, 6.6], [9.4, 7.59, 10.13], [8.59, 4.84, 3.81], [4.19, 10.98, 8.69], [2.15, 0.69, 11.29], [7.35, 8.2, 0.58], [4.78, 1.38, 0.12], [5.77, 5.82, 1.4], [11.18, 5.55, 3.0]], "Ta": [[3.23, 2.21, 10.92], [6.17, 8.65, 6.6], [9.42, 0.45, 10.57], [9.65, 1.01, 4.56], [6.49, 2.27, 11.24], [5.73, 7.4, 0.29], [9.32, 8.7, 0.39], [1.13, 10.49, 11.19], [4.34, 8.9, 3.46], [0.28, 8.48, 6.28], [5.08, 5.62, 4.99], [10.98, 0.11, 7.94], [4.06, 4.95, 1.76], [11.11, 3.58, 6.52], [3.79, 9.2, 9.22], [7.37, 3.02, 6.3], [6.2, 4.72, 9.37], [8.32, 3.37, 2.63], [10.86, 5.52, 1.06], [2.55, 1.73, 7.23], [5.69, 0.52, 7.93], [9.96, 6.16, 4.22], [1.8, 11.3, 4.12], [2.47, 7.52, 1.45]], "W": [[8.06, 9.23, 3.67], [0.04, 1.57, 2.01], [8.92, 7.08, 8.5], [11.24, 3.49, 9.67], [3.03, 6.27, 7.9]]}}, "density": {"method": "The volume that VASP's r²SCAN+rVV10 gave after the learned potential's quench.", "known_error": "It was 4% from the measured density (root mean square) in 45 oxide glasses and dense films.", "g_per_cm3": 7.07}, "thermal_conductivity": {"method": "Calculated by the harmonic theory of Allen and Feldman, in r²SCAN+rVV10 without spin, by our plane-wave PAW DFT code. That relaxed the cell's atoms again at its volume, to 0.003 eV/Å, and found its force constants by perturbation theory, at 500 eV and Γ. They were interpolated to 4×4×4 wavevectors, with the long-ranged forces of the Born charges. A mode's diffusivity sums its couplings to the others by the heat flux, and we gave that sum's delta function a Gaussian's standard deviation of 1 meV, which is four spacings of the lower half of the modes. The modes have Bose–Einstein statistics, and the structure is frozen at every temperature. Anharmonicity, the long free paths of sound waves, any electrons' heat and a film's interfaces are left out.", "known_error": "It usually reads low, and it failed its check on films. For about 55 bulk oxide glasses at room temperature, it gave a median 0.8 of the measured value, and 0.65 to 1.1 for eight in ten. About a quarter of those were measured as diffusivities, which we multiplied by our own heat capacities. For 19 oxide and nitride films the median was 0.8 too, but that range was 0.5 to 1.6, and it predicted the changes between one laboratory's films no better than assuming none. In–Zn and In–Ga–Zn oxides read 0.45 to 0.75, and no oxide of Hf or Zr could be checked. Other temperatures are nearly unchecked, and the cold values can be much lower still, as Si₃N₄'s was at 100 K.", "at_300_k_w_per_m_k": 0.609, "along_x_y_and_z_at_300_k_w_per_m_k": [0.577, 0.617, 0.633], "by_temperature_w_per_m_k": {"100 K": 0.339, "150 K": 0.445, "200 K": 0.517, "250 K": 0.57, "300 K": 0.609, "400 K": 0.662, "500 K": 0.693, "600 K": 0.713}}, "dielectric_response": {"method": "Perturbation theory in r²SCAN+rVV10 by our DFT code, on a shifted 2×2×2 mesh, with the ions' part from the harmonic modes at Γ. One soft mode can dominate that part in a cell.", "known_error": "These weren't themselves checked against measurements. In 356 oxide cells both constants were a median 2% above those of a method in VASP, whose static constant erred by about 25% against measured oxides. That one was 1.6 to 1.8 times too high for five of nine films with much La or Zr, and only 0.4 to 0.6 of the four highest measured constants, those of Nb₂O₅, SrTa₂O₆, LaLuO₃ and a bismuth borate.", "electronic_dielectric_constant": 4.16, "static_dielectric_constant": 18.7, "mean_born_charges_e": {"O": -2.45, "Ta": 6.48, "W": 5.73}}, "run_times": ["r²SCAN+rVV10 relaxation, perturbation theory with a field and Allen–Feldman sums in our DFT code (104 atoms): 746 s on 16 vCPUs (AMD EPYC)."]}